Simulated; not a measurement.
{"formula": "In2S3", "space_group": "R-3c", "property": "Seebeck coefficient against doping and temperature", "of": {"carriers": "holes"}, "method": {"name": "Boltzmann equation at a constant relaxation time, on HSE06's bands with spin–orbit coupling, as our own script fitted them to its levels and r²SCAN's", "program": "The DFT code and BoltzTraP2 26.3.1"}, "notes": ["BoltzTraP2 interpolated the bands from 166 k-points that symmetry leaves distinct, and misses further points near the edges by about 4 meV.", "Each mass is that of one parabolic band with as many holes and the same conductivity or Seebeck coefficient.", "The values without an axis are for grains of all orientations side by side.", "While one sign of carrier conducts, the coefficient depends on how the relaxation time changes with energy, and not on its length. The second set of values has scattering in proportion to the density of states, which in doped crystals missed measurements by more, nearly always falling short, and sometimes had the wrong sign.", "Doping only moves the Fermi level in the static crystal's bands, which is crude at 10²¹ per cm³. Phonon drag and polarons are left out, and whether the crystal can be so doped or so heated isn't calculated.", "The remaining notes are on the crystal's structure and ground state.", "The measured crystal that matches it was made under high pressure, and may be only metastable at normal pressure.", "A real form can lie above another if it is made at high pressure or temperature. DFT can also misrank two forms, as r²SCAN puts rutile above anatase, and hcp Co above bcc."], "caution": "Some of these results are doubtful; see the notes after them.", "structure": {"cell": {"a": 6.6, "c": 17.729}, "sites": [["In", "12c", 0, 0, 0.1456], ["S", "18e", 0.2996, 0, 0.25]], "relaxed_in": "r²SCAN", "starting_structure": "a measured one from the Crystallography Open Database"}, "values": {"net_doping_per_cm3": [1e+18, 1e+19, 1e+20, 1e+21], "seebeck_coefficient_microvolt_per_K": {"300 K": [625, 428, 235, 81], "600 K": [729, 531, 335, 161], "900 K": [792, 596, 399, 213]}, "seebeck_coefficient_with_scattering_by_density_of_states_microvolt_per_K": {"300 K": [564, 367, 176, 30], "600 K": [657, 459, 263, 86], "900 K": [450, 518, 324, 138]}, "seebeck_coefficient_by_axis_microvolt_per_K": {"a": {"300 K": [618, 421, 227, 72], "600 K": [717, 519, 323, 149], "900 K": [782, 586, 389, 204]}, "c": {"300 K": [642, 444, 252, 98], "600 K": [752, 554, 358, 181], "900 K": [809, 612, 415, 225]}}, "conductivity_over_relaxation_time_1e18_per_ohm_m_s": {"300 K": [0.032, 0.32, 3.1, 22], "600 K": [0.022, 0.22, 2.2, 18], "900 K": [0.017, 0.17, 1.7, 15]}, "conductivity_over_relaxation_time_by_axis_1e18_per_ohm_m_s": {"a": {"300 K": [0.034, 0.34, 3.2, 21], "600 K": [0.022, 0.22, 2.1, 17], "900 K": [0.016, 0.16, 1.6, 14]}, "c": {"300 K": [0.028, 0.28, 2.8, 23], "600 K": [0.023, 0.23, 2.3, 21], "900 K": [0.019, 0.19, 1.9, 18]}}, "undoped_seebeck_coefficient_microvolt_per_K": {"900 K": -623}, "undoped_seebeck_coefficient_with_scattering_by_density_of_states_microvolt_per_K": {"900 K": -706}, "undoped_seebeck_coefficient_by_axis_microvolt_per_K": {"a": {"900 K": -633}, "c": {"900 K": -604}}, "undoped_conductivity_over_relaxation_time_1e18_per_ohm_m_s": {"900 K": 0.0021}, "undoped_conductivity_over_relaxation_time_by_axis_1e18_per_ohm_m_s": {"a": {"900 K": 0.002}, "c": {"900 K": 0.0021}}, "undoped_carriers_of_each_sign_per_cm3": {"900 K": 8700000000000000.0}, "fermi_level_below_the_valence_band_top_eV": {"300 K": [-0.13, -0.07, 0.0, 0.1], "600 K": [-0.32, -0.2, -0.08, 0.06], "900 K": [-0.54, -0.36, -0.18, 0.01]}, "conductivity_mass_in_electron_masses": {"300 K": [0.88, 0.89, 0.92, 1.3], "600 K": [1.3, 1.3, 1.3, 1.5], "900 K": [1.7, 1.7, 1.7, 1.9]}, "seebeck_mass_in_electron_masses": {"300 K": [2.8, 2.8, 2.8, 2.8], "600 K": [3.1, 3.1, 3.1, 3.4], "900 K": [3.4, 3.4, 3.4, 3.6]}, "highest_power_factor_over_relaxation_time_1e10_W_per_m_K2_s": {"300 K": 19, "600 K": 47, "900 K": 68}, "doping_at_that_power_factor_per_cm3": {"300 K": 3e+20, "600 K": 1e+21, "900 K": 1e+21}, "seebeck_coefficient_at_that_power_factor_microvolt_per_K": {"300 K": 161, "600 K": 161, "900 K": 213}, "gap_of_these_bands_eV": 1.4}, "ground_state": {"method": "r²SCAN", "program": "dft", "energy_above_hull_meV_per_atom": 21, "magnetic_order": "none"}, "notes_on_the_results": {"notes": ["The bands are r²SCAN's, corrected by a fit to HSE06's own levels at 52 k-points. Near the edges the fit misses a point that is left out of it by about 4 meV, on average.", "The bands have a gap of 1.40 eV, against a gap of 1.01 eV in r²SCAN with spin–orbit coupling.", "Within 0.3 eV of their top, the valence bands have maxima at a point near k = (0.17, 0.17, 0) (6 valleys), at a point near k = (0.25, 0, 0.04) (6 valleys, 0.16 eV lower), at the zone-boundary point k = (0, 0.5, 1) (3 valleys, 0.17 eV lower) and at the zone-boundary point k = (0, 0.5, 1) (3 valleys, 0.23 eV lower). Here k is in the reciprocal axes of the conventional cell. Valleys with a barrier of under 15 meV between them count as one.", "At 900 K and light doping, the undoped crystal's own electrons and holes shrink the second set's values, which then hang on the gap.", "The undoped values hang on the gap, and the coefficient above all on the assumption that electrons and holes have the same relaxation time. At 900 K they hold only for a perfect crystal, since a real one's defects can outnumber so few carriers. At 900 K the coefficient can be tens of μV/K off, since the sums count no state over 18 kT from the Fermi level. At 300 and 600 K the gap is too wide for the sums to give them.", "The highest power factor is sought among the dopings of 10¹⁷ to 10²¹ per cm³ that give the coefficient the carriers' own sign, and leave the Fermi level within 0.5 eV of the gap. At 600 and 900 K it is still rising at one of those limits.", "The remaining notes are on the crystal's structure and ground state.", "The crystal lies 21 meV per atom above another structure of this formula, a measured one (COD 4000813) in space group I4_1/amd.", "At its size, the gap in r²SCAN is typically 20 to 40% too narrow, by our tests, and can be under half the real one."], "on_the_method": {"known_error": "In our only tests with gaps over 1 eV in r²SCAN, on three oxides and TiCoSb, whose gaps reach 2.2 eV, it fell short of all 14 measured coefficients, typically by a third."}}, "run_times": {"this_property": ["r²SCAN+SOC single point with band energies, 4 runs (10 atoms, 50 k-points): from 7 s (bands at 32 k-points) to 15 s (bands at 117 k-points) on 16 vCPUs (AMD EPYC), summing to 39 s.", "r²SCAN+SOC single point with band energies (10 atoms, 50 k-points, bands at 4 k-points): 11 s on 4 vCPUs (AMD EPYC).", "Gaussian-process model of a hybrid's correction to the bands, 3 runs: 1 to 2 s each on 4 vCPUs (AMD EPYC), summing to 5 s.", "HSE06+SOC single point with band energies, 2 runs (10 atoms, 16 k-points, light settings): 80 s (bands at 20 k-points) and 1.9 min (bands at 28 k-points) on 16 vCPUs (AMD EPYC).", "BoltzTraP2, band interpolation and Boltzmann transport (10 atoms, 10 bands, 166 irreducible k-points): 11 s on 4 vCPUs (AMD EPYC).", "BoltzTraP2, band interpolation and search for valleys (10 atoms, 10 bands, 166 irreducible k-points): 8 s on 4 vCPUs (AMD EPYC).", "Together these used 64 vCPU-minutes."]}}